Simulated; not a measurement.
{"material": "amorphous Si₈₇Ba₁₃ oxynitride with 55% N", "nominal_atomic_percent": {"Ba": 5.27, "N": 32.7, "O": 26.76, "Si": 35.27}, "how_its_cells_were_made": "The learned potential PET-MAD-S 1.6 cooled 6 melts of about 100 atoms (starting temperature 3700 to 4000 K) at 82 to 87 K/ps, with its pressure corrected to DFT's, to 45% of their starting temperature, and then to 300 K in a few ps. VASP, in r²SCAN+rVV10 without spin, then relaxed each glass's atoms and volume at 0 K. Springs kept the hot anions from pairing. So fast a quench leaves more disorder than a real glass has, and the composition may really crystallise or unmix.", "cells": 6, "density": {"method": "The volume that VASP's r²SCAN+rVV10 gave after the learned potential's quench.", "known_error": "It was 4% from the measured density (root mean square) in 45 oxide glasses and dense films.", "g_per_cm3": 3.26}, "thermal_conductivity": {"method": "Calculated by the harmonic theory of Allen and Feldman, in r²SCAN+rVV10 without spin, by our plane-wave PAW DFT code. That relaxed each cell's atoms again at its volume, to 0.003 eV/Å, and found its force constants by perturbation theory, at 500 eV and Γ. They were interpolated to 4×4×4 wavevectors, with the long-ranged forces of the Born charges. A mode's diffusivity sums its couplings to the others by the heat flux, and we gave that sum's delta function a Gaussian's standard deviation of 1.5 to 1.7 meV, which is four spacings of the lower half of the modes. The modes have Bose–Einstein statistics, and the structure is frozen at every temperature. Anharmonicity, the long free paths of sound waves, any electrons' heat and a film's interfaces are left out.", "known_error": "It usually reads low, and it failed its check on films. For about 55 bulk oxide glasses at room temperature, it gave a median 0.8 of the measured value, and 0.65 to 1.1 for eight in ten. About a quarter of those were measured as diffusivities, which we multiplied by our own heat capacities. For 19 oxide and nitride films the median was 0.8 too, but that range was 0.5 to 1.6, and it predicted the changes between one laboratory's films no better than assuming none. In–Zn and In–Ga–Zn oxides read 0.45 to 0.75, and no oxide of Hf or Zr could be checked. Other temperatures are nearly unchecked, and the cold values can be much lower still, as Si₃N₄'s was at 100 K.", "numerical_tests": "In tests on three to fourteen oxide cells each, other k-points, a higher cutoff or HSE06 moved the value at 300 K by under 2%. Twice the atoms moved Al₂O₃'s by 2%, and SiO₂'s by −1 ± 8%. VASP's force constants, with our own sum, agreed within 3% in two cells.", "at_300_k_w_per_m_k": 0.896, "its_standard_error_over_the_cells": 0.03, "by_cell_at_300_k_w_per_m_k": {"1": 1.01, "2": 0.89, "3": 0.887, "4": 0.92, "5": 0.894, "6": 0.779}, "thermal_diffusivity_at_300_k_mm2_per_s": 0.482, "by_temperature_w_per_m_k": {"100 K": 0.359, "150 K": 0.555, "200 K": 0.702, "250 K": 0.812, "300 K": 0.896, "400 K": 1.01, "500 K": 1.08, "600 K": 1.13}}, "minimum_thermal_conductivity": {"method": "Cahill and Pohl's formula, for comparison, with the speeds of sound from Voigt's averages of VASP's r²SCAN+rVV10 elastic constants. For those a learned potential proposed how the ions follow a strain.", "known_error": "For about 75 oxides and nitrides, the value at 300 K was a median 1.0 times the measured one, and 0.7 to 1.6 for eight in ten. Such cells' Young's moduli average about a fifth under the measured ones, so the speeds are probably a tenth low.", "longitudinal_and_transverse_speeds_km_per_s": [6.84, 3.87], "at_300_k_w_per_m_k": 1.2, "at_high_temperature_w_per_m_k": 1.4}, "thermodynamics": {"method": "Our harmonic sums over the same r²SCAN+rVV10 modes of our DFT code, at constant volume.", "known_error": "They weren't checked against measurements. They leave out anharmonicity, expansion, the glass transition and the configurational entropy.", "heat_capacity_j_per_g_k": {"100 K": 0.189, "150 K": 0.305, "200 K": 0.407, "250 K": 0.496, "300 K": 0.57, "400 K": 0.682, "500 K": 0.756, "600 K": 0.806}, "vibrational_entropy_at_300_k_j_per_k_and_mole_of_atoms": 13.6, "zero_point_energy_mev_per_atom": 102.0}, "vibrations": {"method": "Our sums over the same harmonic r²SCAN+rVV10 modes and Allen–Feldman diffusivities of our DFT code, with the cells pooled. A participation ratio is 1 where all atoms share a mode's energy equally.", "known_error": "They weren't checked against measurements. In four cells of various glasses, VASP's wavenumbers agreed within about 5 cm⁻¹ (root mean square). So small a cell describes the lowest band poorly, and overstates a localised mode's participation ratio.", "columns": ["per cent of the modes", "their mean diffusivity in mm²/s", "per cent of the conductivity at 300 K", "their mean participation ratio at Γ", "per cent of the infrared intensity at Γ, by the Born charges of every cell"], "by_wavenumber_per_cm": {"0 to 100": [5.9, 0.523, 10.6, 0.06, 0.6], "100 to 200": [9.8, 0.64, 20.9, 0.39, 0.9], "200 to 300": [11.6, 0.626, 22.5, 0.46, 1.4], "300 to 400": [12.9, 0.547, 19.6, 0.47, 4.2], "400 to 500": [11.4, 0.434, 12.0, 0.45, 6.6], "500 to 600": [7.1, 0.334, 4.8, 0.4, 4.9], "600 to 700": [7.2, 0.294, 3.5, 0.31, 5.8], "700 to 800": [8.0, 0.206, 2.2, 0.3, 11.3], "800 to 900": [7.4, 0.21, 1.6, 0.24, 19.2], "900 to 1000": [6.7, 0.198, 1.0, 0.16, 20.3], "1000 to 1100": [6.4, 0.234, 0.9, 0.16, 14.1], "1100 to 1200": [4.2, 0.216, 0.4, 0.11, 8.3], "1200 to 1300": [1.2, 0.098, 0.0, 0.03, 1.8], "1300 to 1400": [0.1, 0.061, 0.0, 0.02, 0.5]}}, "dielectric_response": {"method": "Perturbation theory in r²SCAN+rVV10 by our DFT code, on a shifted 2×2×2 mesh, with the ions' part from the harmonic modes at Γ. One soft mode can dominate that part in a cell, so these are medians over every cell.", "known_error": "These weren't themselves checked against measurements. In 356 oxide cells both constants were a median 2% above those of a method in VASP, whose static constant erred by about 25% against measured oxides. That one was 1.6 to 1.8 times too high for five of nine films with much La or Zr, and only 0.4 to 0.6 of the four highest measured constants, those of Nb₂O₅, SrTa₂O₆, LaLuO₃ and a bismuth borate.", "electronic_dielectric_constant": 3.27, "static_dielectric_constant": 8.54, "mean_born_charges_e": {"Ba": 2.71, "N": -2.26, "O": -1.93, "Si": 3.15}}, "run_times": ["r²SCAN+rVV10 relaxation, perturbation theory with a field and Allen–Feldman sums in our DFT code, 6 runs (96 to 103 atoms): 322 to 423 s each on 16 vCPUs (AMD EPYC)."]}